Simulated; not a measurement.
{"formula": "KGdGeS4", "space_group": "P2_1", "property": "piezoelectric response", "method": {"name": "r²SCAN+rVV10, from the Berry phases and stresses of strained cells, the Born charges and the vibrations at Γ, at 0 K, with those charges from Berry phases, and with the electronic permittivity in HSE06, in its magnetic order", "program": "dft", "known_error": "In our tests of r²SCAN on three crystals like wurtzite, d₃₃ was 2 to 20% from the measured one, and a soft crystal's coefficients, or those whose electrons' and atoms' parts largely cancel, can be much further off; none of those tests was on a magnet."}, "notes": ["Perturbation theory here doesn't take r²SCAN with spin, so the electronic permittivity, on which k² and g rest in part, is HSE06's. In our tests HSE06's electronic permittivity was 5% below the measured one in MnO, and 7 to 25% below PBEsol+U's in four oxides.", "The coefficients are the independent ones of one domain, in Voigt's notation, with x along a and y in the plane of a and b. e is for a held strain, and d for a free crystal. Both change sign in the inverted crystal.", "The remaining notes are on the crystal's structure and ground state.", "The gap in r²SCAN+rVV10 is typically 20 to 30% too narrow, by our tests.", "r²SCAN+rVV10 can choose the wrong magnetic order, or give one to a crystal that really has none."], "caution": "The crystal's structure or ground state is in some doubt; see the notes after the results.", "values": {"largest_longitudinal_e_C_per_m2": 0.33, "largest_longitudinal_d_pC_per_N": 5.0, "largest_shear_d_pC_per_N": 8.6, "size_of_hydrostatic_d_pC_per_N": 2.1, "largest_longitudinal_g_mV_m_per_N": 50.8, "largest_thickness_coupling_k2_percent": 1.6, "largest_shear_thickness_coupling_k2_percent": 1.2, "largest_clamped_film_e31f_C_per_m2": 0.18, "largest_harvesting_figure_GPa": 0.43, "e_C_per_m2": {"e14": -0.01, "e16": -0.06, "e21": 0.13, "e22": 0.33, "e23": -0.12, "e25": 0.0, "e34": -0.06, "e36": 0.03}, "d_pC_per_N": {"d14": -1.0, "d16": -3.4, "d21": 1.6, "d22": 5.0, "d23": -4.5, "d25": 0.8, "d34": -5.7, "d36": 1.8}, "elastic_constants_GPa": {"C11": 77.6, "C12": 15.2, "C13": 13.6, "C22": 70.6, "C23": 10.4, "C33": 42.6, "C44": 10.0, "C55": 15.1, "C66": 17.5, "C15": -9.6, "C25": 0.2, "C35": 0.6, "C46": 0.3}}, "structure": {"cell": {"a": 6.497, "b": 6.655, "c": 8.528, "beta": 107.82}, "sites": [["K", "2a", 0.2378, 0, 0.437], ["Gd", "2a", 0.2701, 0.0151, 0.9472], ["Ge", "2a", 0.2788, 0.4811, 0.1794], ["S", "2a", 0.0785, 0.4787, 0.3428], ["S", "2a", 0.0707, 0.4206, 0.9252], ["S", "2a", 0.4726, 0.7418, 0.7749], ["S", "2a", 0.4847, 0.7519, 0.2085]], "relaxed_in": "r²SCAN+rVV10", "starting_structure": "a calculated one from the Materials Project"}, "ground_state": {"method": "r²SCAN+rVV10", "program": "dft", "energy_above_hull_meV_per_atom": 0, "magnetic_order": "antiferromagnetic", "kind_of_order_is_decided_in_this_method": false}, "notes_on_the_results": {"notes": ["The longitudinal e is largest in size along b, at +0.33 C/m². Of that, −0.15 comes from the electrons with the atoms held, and +0.48 from the atoms' shifts.", "A plate's most nearly longitudinal thickness vibration has a coupling k² of up to 1.6%, with the plate's normal along b. Along it, the static permittivity with the cell held is 10.8, and the stiffness against stretching is 71 GPa. A shear thickness vibration's k² is up to 1.2%, with the normal along (x, y, z) = (−0.05, 0.76, 0.65). Its motion is along (x, y, z) = (−0.04, −0.37, 0.93), with an e of 0.14 C/m² in size and a stiffness at zero field of 19.8 GPa. The static permittivity along that normal is 8.9.", "In a film that its substrate holds in the plane, the transverse coefficient e₃₁,f, which is the charge on its faces for a stretch in the plane, is up to 0.18 C/m² in size, with the film's normal along (x, y, z) = (−0.68, 0.53, 0.51). With that normal, e₃₁,f is +0.18 C/m² for a stretch along (x, y, z) = (0.56, 0.82, −0.12), against −0.02 for one across that. Of the +0.18, −0.08 comes from the electrons with the atoms held, and +0.26 from the atoms' shifts. The harvesting figure e₃₁,f²/ε is up to 0.43 GPa, with the normal along (x, y, z) = (−0.27, 0.38, 0.89), where e₃₁,f is 0.17 C/m² in size and the film's relative permittivity is 7.3.", "In size, the largest longitudinal d is 5.0 pC/N, along b. The largest voltage coefficient g of a plate with electrodes on its faces, which is d over the free crystal's permittivity, both along its normal, is 50.8 mV m/N, along b. The largest shear coefficient of any cut is 8.6 pC/N in size, with the field along (x, y, z) = (0.00, 0.85, 0.52), and the shear in a plane that contains the field. The hydrostatic coefficient, which is the polarisation that an equal pressure on all sides gives, is 2.1 pC/N in size. For a field along the polar axis, in whichever sense gives the larger result, the least of the three principal strain coefficients is −4.5 pC/N.", "For comparison, the crystal was relaxed again and calculated wholly in PBEsol, without dispersion forces. Its volume there is 0.1% smaller. Its gap on the k-mesh is then 1.75 eV. That gives a largest longitudinal e of 0.31 C/m² and d of 5.6 pC/N. That relaxation, and any run in PBEsol with phonons or Berry phases, count in this record's times, but not in its values.", "The remaining notes are on the crystal's structure and ground state.", "The magnetic order is undecided, since the lowest states are too close to rank with confidence.", "The gap depends on the order: in r²SCAN+rVV10 and on the same k-points, another state, with a net moment of 7.0 μB per formula unit, has a gap that is 0.08 eV narrower."]}, "run_times": {"this_property": ["r²SCAN+rVV10 finite-difference Γ-point phonons with their ground state (14 atoms, 48 k-points, spin-polarised): 12 min on 16 vCPUs (AMD EPYC).", "r²SCAN+rVV10 single point with Berry-phase polarisation, 52 runs (14 atoms, spin-polarised): from 14 s (48 k-points) to 36 s (100 k-points) on 16 vCPUs (AMD EPYC), summing to 24 min.", "HSE06 single point (14 atoms, 18 k-points, spin-polarised): 39 s on 16 vCPUs (AMD EPYC).", "HSE06 DFPT permittivity and Born charges with their ground state (14 atoms, 18 k-points, further k-points of its own for the field's response, spin-polarised): 25 min on 32 vCPUs (AMD EPYC).", "PBEsol single point (14 atoms, 24 k-points, spin-polarised): 18 s on 4 vCPUs (AMD EPYC).", "PBEsol single point (14 atoms, 120 k-points, spin-polarised): 19 s on 16 vCPUs (AMD EPYC).", "PBEsol relaxation (14 atoms, 24 k-points, spin-polarised, 7 steps): 14 s on 16 vCPUs (AMD EPYC).", "PBEsol single point with band energies, 2 runs (14 atoms, 120 k-points, spin-polarised): 26 s (bands at 37 k-points) and 40 s (bands at 114 k-points) on 16 vCPUs (AMD EPYC).", "PBEsol DFPT Γ-point phonons, permittivity and Born charges with their ground state (14 atoms, 48 k-points, further k-points of its own for the field's response, spin-polarised): 2.6 min on 16 vCPUs (AMD EPYC).", "PBEsol single point with Berry-phase polarisation, 9 runs (14 atoms, 100 k-points, spin-polarised): 16 to 21 s each on 16 vCPUs (AMD EPYC), summing to 2.9 min.", "Together these used 25 vCPU-hours."]}}